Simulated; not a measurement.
{"formula": "La2RhAgIn", "space_group": "P2_1/m", "property": "plasma frequency and Fermi velocity", "method": {"name": "r²SCAN", "program": "The DFT code and BoltzTraP2 26.3.1", "known_error": "In our tests on 28 metals, its plasma frequencies missed the measured ones by 13% in the median and were mostly too high, most of all in the magnets Fe and FeSn, at 1.7 and 2.6 times the measured."}, "notes": ["BoltzTraP2 interpolated the bands from 1650 irreducible k-points. The sums over the Fermi surface are at 300 K, without spin–orbit coupling. The plasma frequency is Drude's, unscreened. All electrons are taken to have one mean free path λ, which isn't calculated. Correlations that make electrons heavier are left out."], "structure": {"cell": {"a": 7.783, "b": 4.286, "c": 8.426, "beta": 111.47}, "sites": [["La", "2e", 0.0282, 0.25, 0.2249], ["La", "2e", 0.6492, 0.25, 0.3849], ["Rh", "2e", 0.1121, 0.25, 0.6191], ["Ag", "2e", 0.6746, 0.25, 0.8142], ["In", "2e", 0.3441, 0.25, 0.9539]], "relaxed_in": "r²SCAN", "starting_structure": "a calculated one from the Alexandria database"}, "values": {"plasma_frequency_eV": 2.45, "rms_fermi_velocity_1e5_m_per_s": 2.92, "resistivity_times_mean_free_path_1e-16_ohm_m2": 26.5, "lowest_plasma_frequency_eV": 1.91, "highest_plasma_frequency_eV": 3.12, "resistivity_times_mean_free_path_along_best_axis_1e-16_ohm_m2": 18.3, "resistivity_times_mean_free_path_along_worst_axis_1e-16_ohm_m2": 38.3}, "ground_state": {"method": "r²SCAN", "program": "dft", "energy_above_hull_meV_per_atom": 56, "magnetic_order": "none"}, "notes_on_the_results": {"notes": ["The plasma frequency is 3.12 eV along b, 2.15 at 3° from a and 1.91 at 3° from the normal to the ab plane, with a root mean square of 2.45. On their own k-mesh, these sums have 0.70 states per eV and atom at the Fermi level.", "The resistivity times λ is 18.3 × 10⁻¹⁶ Ω m² along b, 31.0 at 15° from a and 38.3 at 15° from the normal to the ab plane, with a harmonic mean of 26.5."]}, "run_times": {"this_property": ["r²SCAN single point with band energies, 8 runs (10 atoms, 180 k-points): from 15 s (bands at 80 k-points) to 46 s (bands at 825 k-points) on 16 vCPUs (AMD EPYC), summing to 4.4 min.", "BoltzTraP2, band interpolation and Boltzmann transport, 4 runs (10 atoms, 7 bands): from 2 s (80 irreducible k-points) to 14 s (1,650 irreducible k-points) on 4 vCPUs (AMD EPYC), summing to 22 s.", "Together these used 72 vCPU-minutes."]}}